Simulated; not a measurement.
{"formula": "SnS2", "space_group": "Fd-3m", "property": "Raman spectrum", "method": {"name": "harmonic modes at Γ, from force constants, Born charges and Raman tensors by perturbation theory in r²SCAN, with Placzek's formula for a powder's areas at 532 nm and 300 K, off resonance", "program": "The DFT code, with our own scripts for the modes, their symmetries and their areas", "known_error": "In our tests on 40 insulators, half of 110 measured Raman lines were met within 1.4%, and nine in ten within 7%; the line of largest area was the one that is measured strongest in 8 of 10 crystals (whose spectra we took from memory), and no efficiency was set against a measured one."}, "notes": ["Strongest means of largest area. Widths aren't calculated, and a narrow line may stand taller.", "The values leave out spin–orbit coupling.", "The remaining notes are on the crystal's structure and ground state.", "The gap in r²SCAN is typically 20 to 30% too narrow, by our tests."], "caution": "Some of these results are doubtful; see the notes after them.", "values": {"lines_allowed_by_symmetry": 4, "strongest_line_cm-1": 322, "strongest_line_percent_of_area": 97, "strongest_line_efficiency_1e-9_per_cm_per_sr": 3000, "total_efficiency_1e-9_per_cm_per_sr": 3100, "lines": [{"frequency_cm-1": 205, "symmetry": "Eg", "area_percent_of_strongest": "<1", "kinetic_energy_and_motion": "S 100%"}, {"frequency_cm-1": 248, "symmetry": "T2g", "area_percent_of_strongest": "<1", "kinetic_energy_and_motion": "S 100%"}, {"frequency_cm-1": 305, "symmetry": "T2g", "area_percent_of_strongest": 2, "kinetic_energy_and_motion": "S 100%"}, {"frequency_cm-1": 322, "symmetry": "A1g", "area_percent_of_strongest": 100, "kinetic_energy_and_motion": "S 100%"}], "optical_modes_by_where_symmetry_allows_them": {"Raman": "A1g + Eg + 2T2g", "infrared": "3T1u", "neither Raman nor infrared": "2A2u + 2Eu + T1g + 2T2u"}, "mean_electronic_permittivity": 6.36}, "measured": ["Measured on SnS2 (P-3m1): electronic permittivity 5.7 (along c).", "Measured on SnS2 (P-3m1): electronic permittivity 7.6 (in the basal plane, infrared reflectivity)."], "structure": {"origin_choice": 2, "cell": {"a": 10.44}, "sites": [["Sn", "16c", 0, 0, 0], ["S", "32e", 0.2469, 0.2469, 0.2469]], "relaxed_in": "r²SCAN", "starting_structure": "a calculated one from the Materials Project"}, "ground_state": {"method": "r²SCAN", "program": "dft", "energy_above_hull_meV_per_atom": 0, "magnetic_order": "none"}, "notes_on_the_results": {"notes": ["In the vibration at 322 cm⁻¹, with the largest move of an atom taken as 0.1 Å, the first-order changes of length include +0.06 Å for Sn–S (2.58 Å long).", "With a least direct gap of only 1.61 eV in r²SCAN, the Raman strengths are rough, and in our test a gap of 1.2 eV gave ZnO the wrong strongest line. They grow fast as a gap narrows, so any error in the gap shows in them, and a laser of 2.33 eV that is near the real gap, or above it, gives other strengths, by resonance.", "A separate calculation of its harmonic spectrum, by frozen waves, found no imaginary mode at its own wavevectors."]}, "run_times": {"this_property": ["r²SCAN DFPT Γ-point phonons, permittivity and Born charges with their ground state (12 atoms, 4×4×4 k-mesh, further k-points of its own for the field's response): 62 s on 4 vCPUs (Intel Xeon 6975P-C).", "r²SCAN DFPT Raman tensors and χ⁽²⁾ with their ground state (12 atoms, 3×3×3 k-mesh, 4×4×4 k-mesh for the density and further k-points of its own for the field's response): 29 s on 16 vCPUs (Intel Xeon).", "Together these used 12 vCPU-minutes."]}}